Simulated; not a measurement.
{"formula": "DyPS4", "space_group": "I4_1/acd", "property": "point defect", "of": {"defect": "Y on Dy's site", "site": ["Dy", "8b", 0, 0.25, 0.125]}, "method": {"name": "r²SCAN supercell at one k-point, searched from several starting structures in PBEsol, corrected for its size, and set against HSE06's band edges", "program": "VASP 6.6.1, with our DFT code for the band edges and the permittivity, and pydefect 0.10.1 for the correction"}, "notes": ["Aligned by the mean electrostatic potential, HSE06's valence-band top lies 0.41 eV below r²SCAN's, and its conduction-band bottom 0.22 eV above r²SCAN's, whose gap is 2.58 eV with the supercell's settings. The 4f electrons of Dy are held in the core, so any band edge, level or trapping that they would bring is left out. Unless it is said below, a deep level stays put while those edges move, so its depth changes by that edge's shift.", "An electron that might trap itself beside it wasn't sought. Only the nearest neighbours are listed, so longer bonds may be left out. HSE06 often makes so wide a gap too narrow, by a few tenths of an eV or, in the widest, by over 2 eV, so levels may lie further from one edge or both than is given, and one just inside the true gap may be missed. The edges' error also passes into the formation energies of charged states, and of those with a shallow or localised carrier.", "The remaining notes are on the crystal's structure and ground state.", "Dy is calculated as trivalent, with its 4f electrons held in the core, so their moment and levels are left out. Its PAW file is pslibrary's, regenerated with an added f projector that was set by agreement with VASP.", "The gap in r²SCAN is usually too narrow, but the 4f levels that are left out, above all Pr's and Tb's, can really lie inside a wide gap, and make the real one narrower still."], "caution": "Some of these results are doubtful; see the notes after them.", "values": {"host_band_gap_eV": 3.21, "stable_charges": [0], "transition_levels": [], "formation_energy_with_fermi_level_at_valence_band_top_eV": {"0": -0.06}, "formation_energy_with_fermi_level_in_mid_gap_eV": -0.06, "growth_for_these_energies": {"favours_the_defect": "most", "chemical_potentials_from_elements_at_0_K_eV": {"Y": -5.23, "Dy": -5.24}, "in_equilibrium_with": ["solid YPS₄ from the Materials Project"]}}, "structure": {"origin_choice": 2, "cell": {"a": 10.723, "c": 19.05}, "sites": [["Dy", "8a", 0, 0.25, 0.375], ["Dy", "8b", 0, 0.25, 0.125], ["P", "16e", 0.0376, 0, 0.25], ["S", "32g", 0.0661, 0.0042, 0.8394], ["S", "32g", 0.0878, 0.1134, 0.0033]], "relaxed_in": "r²SCAN", "starting_structure": "a measured one from the Crystallography Open Database"}, "ground_state": {"method": "r²SCAN", "program": "our DFT code", "energy_above_hull_meV_per_atom": 0, "magnetic_order_without_4f_moments": "none"}, "notes_on_the_results": {"notes": ["Charges from +2 to −2 were calculated, in a supercell of 48 atoms whose images lie 10.7 Å apart. There, at one mean-value k-point, away from Γ, VASP relaxed 16 defect structures with PBEsol, and then, with r²SCAN, the best at each charge that the defect held. A relaxation stops, often at its first step in the second functional, once it is predicted to gain under 4 meV more in the first or 8 meV in the second, and that gain is counted. One that runs out of steps may have up to 50 meV left. The size correction (after Kumagai and Oba) uses a static permittivity of 10.3 to 11.7 by axis. Of two sites it is on the one that is lowest at a charge of 0, by 0.00 eV in PBEsol. Its other charges were started only there, and on another site its levels may differ.", "At a charge of 0, it has 8 S at 2.90 Å, where Dy had 8 S at 2.90 Å. At a charge of +1 the defect has the localised hole. It is shared by two S, which close from 3.49 to 3.00 Å and hold 37% of its orbital each.", "The following capture's numbers are only for information, and aren't settled, since the energy of one of its two charges isn't. At a charge of +1 the defect can capture an electron from the conduction-band bottom, which frees 3.01 eV. The atoms then move, by 4.3 amu^½ Å in mass-weighted distance, and give 0.75 eV to phonons, so the emission peaks at 2.26 eV. Of that relaxation, 0.16 eV is the correction for the cell's size, mostly for the ions' polarisation beyond it. The motion and its forces are only those within the cell. By the forces that set off that motion, the phonons' mean energy is 36 meV, and so the Huang–Rhys factor is 21. That makes the band 0.39 eV wide at half its height in the cold, and 0.50 eV at 300 K. The two states' parabolas cross 1.7 eV up, which is the classical barrier to capture without light. Any error in HSE06's gap passes into these energies.", "A hole traps itself beside it by 0.20 eV, and in the perfect crystal by 0.19 eV, so the defect hardly binds it, and the energy and levels at a charge of +1 aren't counted.", "These numbers aren't settled, and are only for information. With the Fermi level at the valence-band top, the formation energy came out at −0.26 eV at a charge of +1. A localised carrier's energy is from an orbital of the distorted cell without it, and moves with its band edge from r²SCAN to HSE06. Counted from the valence-band top, the runs put the level (+1/0) at 0.20 eV.", "When neutral it costs about nothing, so it mixes freely with the host."], "on_the_method": {"known_error": "This sort of defect wasn't checked systematically, but donors' levels deeper than 0.1 eV were 0.4 eV from measured ones on average, and anion vacancies' 0.6 eV; formation energies were 0.5 eV off for Schottky and Frenkel pairs, nearly all in halides, and a like calculation of neutral oxygen vacancies was 0.8 eV off."}}, "run_times": {"this_property": ["Our DFT code, r²SCAN single point (48 atoms, 16 k-points): 21 s on 4 vCPUs (Intel Xeon).", "Our DFT code, HSE06 single point with band energies (48 atoms, 2×2×2 k-mesh, bands at 2 k-points): 3.8 min on 32 vCPUs (AMD EPYC).", "Our DFT code, r²SCAN single point with band energies (48 atoms, 16 k-points, bands at 4 k-points): 16 s on 16 vCPUs (AMD EPYC).", "Our DFT code, r²SCAN DFPT Γ-point phonons, permittivity and Born charges with their ground state (48 atoms, 16 k-points, 16-point k-mesh for the field's response in a reduced basis): 17 min on 32 vCPUs (AMD EPYC).", "pydefect, finite-size charge corrections, 18 runs: 1 to 4 s each on 4 vCPUs, summing to 45 s.", "Its runs, timed or not, include those on the perfect crystal, and any on an element, but not those behind its hull of competing phases."]}}